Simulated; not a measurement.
{"formula": "HfZr2NiCu2In3", "space_group": "Amm2", "property": "Bader charges", "method": {"name": "r²SCAN, with Bader's analysis of the density", "program": "our DFT code", "known_error": "In our tests on over 100 crystals, our DFT code's and VASP's mean charges of an element differed by 0.01 e in the median, and by about 0.3 e at most, in perchlorates, where our DFT code's match a calculation with all the electrons."}, "notes": ["A Bader charge is not an oxidation state: in a salt it's usually smaller, and in an alloy it also counts how the atoms share the space.", "Our own script averages the atoms' charges, and gives any maximum of the density on a bond between two like atoms of a non-metal or metalloid to those atoms.", "Electrons between the atoms, as in an electride, count as an atom's unless the density has a maximum there.", "The values leave out spin–orbit coupling."], "values": {"mean_charges_e": {"Hf": 1.48, "Zr": 1.47, "Ni": -0.98, "Cu": -1.23, "In": -0.32}, "mean_basin_volumes_Å3": {"Hf": 16.0, "Zr": 15.7, "Ni": 16.2, "Cu": 18.6, "In": 20.5}}, "structure": {"cell": {"a": 4.01, "b": 11.8, "c": 6.864}, "sites": [["Hf", "2a", 0, 0, 0], ["Zr", "4d", 0, 0.2043, 0.3882], ["Ni", "2a", 0, 0, 0.5978], ["Cu", "4e", 0.5, 0.1646, 0.0912], ["In", "2b", 0.5, 0, 0.3393], ["In", "4e", 0.5, 0.1282, 0.7192]], "relaxed_in": "r²SCAN", "starting_structure": "a calculated one from the Open Quantum Materials Database"}, "ground_state": {"method": "r²SCAN", "program": "our DFT code", "energy_above_hull_meV_per_atom": 34, "magnetic_order": "none"}, "run_times": {"this_property": ["Our DFT code, r²SCAN single point with Bader charges (9 atoms, 540 k-points): 1.7 min on 4 vCPUs (Intel Xeon)."]}}